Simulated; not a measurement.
{"series": "Responses to fields and strains: AlN with 12 X on cation sites, in a cell of 48 formula units, with the dopants in quasi-random arrangement 3, stress-free", "what_changes": "the element X", "about": "These values are gathered from the members' own records, and the series may have further members that aren't given here. A pair of members is compared in the methods that have both. The methods disagree on it if two put it in opposite orders, each by more than any stated margin, and it's otherwise too close to tell if one is within that margin. Signs are counted likewise. A percentage is null where the mean size is within the margin. Agreement between methods doesn't show that they're right.", "quantities": [{"quantity": "the wurtzite phase's static permittivity along c", "methods_and_checks": ["DFT, for one domain at 0 K, from structures that the learned potential PET-MAD proposed. Each functional has its own relaxations. Against measurements, the static permittivity of stress-free cells in r²SCAN+rVV10 had errors of −35 to +15% (9 values) in AlN and its alloys."], "members": [{"member": "Sc", "r²SCAN+rVV10": 11.71, "r²SCAN": 11.71, "PBEsol": 12.54, "LDA": 12.32, "HSE06": 11.61}, {"member": "B", "r²SCAN+rVV10": 10.1, "r²SCAN": 10.07, "PBEsol": 11.04, "LDA": 10.41, "HSE06": 9.88}, {"member": "Y", "r²SCAN+rVV10": 12.12, "r²SCAN": 12.16, "PBEsol": 12.95, "LDA": 12.64, "HSE06": 12.06}, {"member": "La", "r²SCAN+rVV10": 15.93, "r²SCAN": 17.08, "PBEsol": 17.74, "LDA": 16.39, "HSE06": 15.37}, {"member": "In", "r²SCAN+rVV10": 10.07, "r²SCAN": 10.12, "PBEsol": 10.75, "LDA": 10.4, "HSE06": 9.93}], "agreement": {"margin": 0.05, "all methods": {"on_each_member's_sign": {"agree": 5, "disagree": 0}, "on_each_pair's_order": {"agree": 9, "disagree": 0, "too_close_to_tell": 1}}, "r²SCAN against r²SCAN+rVV10": {"on_each_member's_sign": {"agree": 5, "disagree": 0}, "on_each_pair's_order": {"agree": 9, "disagree": 0, "too_close_to_tell": 1}, "mean_difference": 0.242, "mean_absolute_difference_as_percent_of_the_mean_size": 2.1, "mean_absolute_difference_in_changes_between_members_as_percent_of_their_mean_size": 17.5}, "PBEsol against r²SCAN+rVV10": {"on_each_member's_sign": {"agree": 5, "disagree": 0}, "on_each_pair's_order": {"agree": 9, "disagree": 0, "too_close_to_tell": 1}, "mean_difference": 1.02, "mean_absolute_difference_as_percent_of_the_mean_size": 8.5, "mean_absolute_difference_in_changes_between_members_as_percent_of_their_mean_size": 17.2}, "LDA against r²SCAN+rVV10": {"on_each_member's_sign": {"agree": 5, "disagree": 0}, "on_each_pair's_order": {"agree": 9, "disagree": 0, "too_close_to_tell": 1}, "mean_difference": 0.446, "mean_absolute_difference_as_percent_of_the_mean_size": 3.7, "mean_absolute_difference_in_changes_between_members_as_percent_of_their_mean_size": 5.7}, "HSE06 against r²SCAN+rVV10": {"on_each_member's_sign": {"agree": 5, "disagree": 0}, "on_each_pair's_order": {"agree": 9, "disagree": 0, "too_close_to_tell": 1}, "mean_difference": -0.216, "mean_absolute_difference_as_percent_of_the_mean_size": 1.8, "mean_absolute_difference_in_changes_between_members_as_percent_of_their_mean_size": 8.2}}}, {"quantity": "the wurtzite phase's e33, in C/m²", "methods_and_checks": ["DFT, for one domain at 0 K, from structures that the learned potential PET-MAD proposed. Each functional has its own relaxations. Against measurements, the constants e of stress-free cells in r²SCAN+rVV10 had errors of −13 to +24% (14 values) in AlN and its alloys."], "members": [{"member": "Sc", "r²SCAN+rVV10": 2.23, "r²SCAN": 2.15, "PBEsol": 2.34, "LDA": 2.47, "HSE06": 2.25}, {"member": "B", "r²SCAN+rVV10": 1.54, "r²SCAN": 1.47, "PBEsol": 1.79, "LDA": 1.78, "HSE06": 1.58}, {"member": "Y", "r²SCAN+rVV10": 1.91, "r²SCAN": 1.86, "PBEsol": 2.03, "LDA": 2.09, "HSE06": 1.94}, {"member": "La", "r²SCAN+rVV10": 1.53, "r²SCAN": 1.85, "PBEsol": 1.97, "LDA": 1.65, "HSE06": 1.48}, {"member": "In", "r²SCAN+rVV10": 1.34, "r²SCAN": 1.29, "PBEsol": 1.35, "LDA": 1.4, "HSE06": 1.33}], "agreement": {"margin": 0.015, "all methods": {"on_each_member's_sign": {"agree": 5, "disagree": 0}, "on_each_pair's_order": {"agree": 8, "disagree": 1, "too_close_to_tell": 1}}, "r²SCAN against r²SCAN+rVV10": {"on_each_member's_sign": {"agree": 5, "disagree": 0}, "on_each_pair's_order": {"agree": 8, "disagree": 0, "too_close_to_tell": 2}, "mean_difference": 0.014, "mean_absolute_difference_as_percent_of_the_mean_size": 6.7, "mean_absolute_difference_in_changes_between_members_as_percent_of_their_mean_size": 38.0}, "PBEsol against r²SCAN+rVV10": {"on_each_member's_sign": {"agree": 5, "disagree": 0}, "on_each_pair's_order": {"agree": 9, "disagree": 0, "too_close_to_tell": 1}, "mean_difference": 0.186, "mean_absolute_difference_as_percent_of_the_mean_size": 10.9, "mean_absolute_difference_in_changes_between_members_as_percent_of_their_mean_size": 46.3}, "LDA against r²SCAN+rVV10": {"on_each_member's_sign": {"agree": 5, "disagree": 0}, "on_each_pair's_order": {"agree": 9, "disagree": 0, "too_close_to_tell": 1}, "mean_difference": 0.168, "mean_absolute_difference_as_percent_of_the_mean_size": 9.8, "mean_absolute_difference_in_changes_between_members_as_percent_of_their_mean_size": 22.2}, "HSE06 against r²SCAN+rVV10": {"on_each_member's_sign": {"agree": 5, "disagree": 0}, "on_each_pair's_order": {"agree": 9, "disagree": 0, "too_close_to_tell": 1}, "mean_difference": 0.006, "mean_absolute_difference_as_percent_of_the_mean_size": 1.8, "mean_absolute_difference_in_changes_between_members_as_percent_of_their_mean_size": 10.2}}}, {"quantity": "the wurtzite phase's d33 with its plane clamped, in pm/V", "methods_and_checks": ["DFT, for one domain at 0 K, from structures that the learned potential PET-MAD proposed. Each functional has its own relaxations. Against measurements, the constants d of stress-free cells in r²SCAN+rVV10 had errors of −22 to +28% (9 values) in AlN and its alloys."], "members": [{"member": "Sc", "r²SCAN+rVV10": 9.24, "r²SCAN": 8.82, "PBEsol": 10.72, "LDA": 11.02, "HSE06": 9.4}, {"member": "B", "r²SCAN+rVV10": 3.64, "r²SCAN": 3.49, "PBEsol": 4.57, "LDA": 4.32, "HSE06": 3.74}, {"member": "Y", "r²SCAN+rVV10": 7.5, "r²SCAN": 7.32, "PBEsol": 8.71, "LDA": 8.55, "HSE06": 7.74}, {"member": "La", "r²SCAN+rVV10": 6.18, "r²SCAN": 8.11, "PBEsol": 8.92, "LDA": 6.73, "HSE06": 5.94}, {"member": "In", "r²SCAN+rVV10": 3.91, "r²SCAN": 3.78, "PBEsol": 4.19, "LDA": 4.13, "HSE06": 3.86}], "agreement": {"margin": 0.05, "all methods": {"on_each_member's_sign": {"agree": 5, "disagree": 0}, "on_each_pair's_order": {"agree": 8, "disagree": 2}}, "r²SCAN against r²SCAN+rVV10": {"on_each_member's_sign": {"agree": 5, "disagree": 0}, "on_each_pair's_order": {"agree": 9, "disagree": 1}, "mean_difference": 0.21, "mean_absolute_difference_as_percent_of_the_mean_size": 9.2, "mean_absolute_difference_in_changes_between_members_as_percent_of_their_mean_size": 32.1}, "PBEsol against r²SCAN+rVV10": {"on_each_member's_sign": {"agree": 5, "disagree": 0}, "on_each_pair's_order": {"agree": 8, "disagree": 2}, "mean_difference": 1.33, "mean_absolute_difference_as_percent_of_the_mean_size": 21.8, "mean_absolute_difference_in_changes_between_members_as_percent_of_their_mean_size": 37.0}, "LDA against r²SCAN+rVV10": {"on_each_member's_sign": {"agree": 5, "disagree": 0}, "on_each_pair's_order": {"agree": 9, "disagree": 1}, "mean_difference": 0.856, "mean_absolute_difference_as_percent_of_the_mean_size": 14.0, "mean_absolute_difference_in_changes_between_members_as_percent_of_their_mean_size": 24.5}, "HSE06 against r²SCAN+rVV10": {"on_each_member's_sign": {"agree": 5, "disagree": 0}, "on_each_pair's_order": {"agree": 10, "disagree": 0}, "mean_difference": 0.042, "mean_absolute_difference_as_percent_of_the_mean_size": 2.6, "mean_absolute_difference_in_changes_between_members_as_percent_of_their_mean_size": 7.9}}}, {"quantity": "the wurtzite phase's thickness coupling kt², in %", "methods_and_checks": ["DFT, for one domain at 0 K, from structures that the learned potential PET-MAD proposed. Each functional has its own relaxations. Against measurements, the coupling of stress-free cells in r²SCAN+rVV10 had errors of −4 to +94% (7 values) in AlN and its alloys."], "members": [{"member": "Sc", "r²SCAN+rVV10": 16.6, "r²SCAN": 15.5, "PBEsol": 18.5, "LDA": 20.0, "HSE06": 17.1}, {"member": "B", "r²SCAN+rVV10": 5.9, "r²SCAN": 5.4, "PBEsol": 7.7, "LDA": 7.7, "HSE06": 6.3}, {"member": "Y", "r²SCAN+rVV10": 11.8, "r²SCAN": 11.2, "PBEsol": 13.4, "LDA": 13.8, "HSE06": 12.3}, {"member": "La", "r²SCAN+rVV10": 6.3, "r²SCAN": 9.0, "PBEsol": 10.0, "LDA": 7.1, "HSE06": 6.1}, {"member": "In", "r²SCAN+rVV10": 5.6, "r²SCAN": 5.2, "PBEsol": 5.6, "LDA": 5.9, "HSE06": 5.5}], "agreement": {"margin": 0.15, "all methods": {"on_each_member's_sign": {"agree": 5, "disagree": 0}, "on_each_pair's_order": {"agree": 9, "disagree": 1}}, "r²SCAN against r²SCAN+rVV10": {"on_each_member's_sign": {"agree": 5, "disagree": 0}, "on_each_pair's_order": {"agree": 10, "disagree": 0}, "mean_difference": 0.02, "mean_absolute_difference_as_percent_of_the_mean_size": 11.5, "mean_absolute_difference_in_changes_between_members_as_percent_of_their_mean_size": 28.0}, "PBEsol against r²SCAN+rVV10": {"on_each_member's_sign": {"agree": 5, "disagree": 0}, "on_each_pair's_order": {"agree": 10, "disagree": 0}, "mean_difference": 1.8, "mean_absolute_difference_as_percent_of_the_mean_size": 19.5, "mean_absolute_difference_in_changes_between_members_as_percent_of_their_mean_size": 27.6}, "LDA against r²SCAN+rVV10": {"on_each_member's_sign": {"agree": 5, "disagree": 0}, "on_each_pair's_order": {"agree": 9, "disagree": 1}, "mean_difference": 1.66, "mean_absolute_difference_as_percent_of_the_mean_size": 18.0, "mean_absolute_difference_in_changes_between_members_as_percent_of_their_mean_size": 26.5}, "HSE06 against r²SCAN+rVV10": {"on_each_member's_sign": {"agree": 5, "disagree": 0}, "on_each_pair's_order": {"agree": 9, "disagree": 1}, "mean_difference": 0.22, "mean_absolute_difference_as_percent_of_the_mean_size": 3.7, "mean_absolute_difference_in_changes_between_members_as_percent_of_their_mean_size": 7.2}}}, {"quantity": "the wurtzite phase's C33, in GPa", "methods_and_checks": ["DFT, for one domain at 0 K, from structures that the learned potential PET-MAD proposed. Each functional has its own relaxations. Against measurements, the stiffness of stress-free cells in r²SCAN+rVV10 had errors of −16 to +14% (19 values) in AlN and its alloys."], "members": [{"member": "Sc", "r²SCAN+rVV10": 242.0, "r²SCAN": 244.0, "PBEsol": 219.0, "LDA": 224.0, "HSE06": 240.0}, {"member": "B", "r²SCAN+rVV10": 422.0, "r²SCAN": 421.0, "PBEsol": 391.0, "LDA": 412.0, "HSE06": 422.0}, {"member": "Y", "r²SCAN+rVV10": 255.0, "r²SCAN": 254.0, "PBEsol": 233.0, "LDA": 245.0, "HSE06": 251.0}, {"member": "La", "r²SCAN+rVV10": 247.0, "r²SCAN": 229.0, "PBEsol": 220.0, "LDA": 246.0, "HSE06": 249.0}, {"member": "In", "r²SCAN+rVV10": 342.0, "r²SCAN": 341.0, "PBEsol": 322.0, "LDA": 340.0, "HSE06": 343.0}], "agreement": {"margin": 1.5, "all methods": {"on_each_member's_sign": {"agree": 5, "disagree": 0}, "on_each_pair's_order": {"agree": 8, "disagree": 1, "too_close_to_tell": 1}}, "r²SCAN against r²SCAN+rVV10": {"on_each_member's_sign": {"agree": 5, "disagree": 0}, "on_each_pair's_order": {"agree": 9, "disagree": 1}, "mean_difference": -3.8, "mean_absolute_difference_as_percent_of_the_mean_size": 1.5, "mean_absolute_difference_in_changes_between_members_as_percent_of_their_mean_size": 8.8}, "PBEsol against r²SCAN+rVV10": {"on_each_member's_sign": {"agree": 5, "disagree": 0}, "on_each_pair's_order": {"agree": 9, "disagree": 0, "too_close_to_tell": 1}, "mean_difference": -24.6, "mean_absolute_difference_as_percent_of_the_mean_size": 8.2, "mean_absolute_difference_in_changes_between_members_as_percent_of_their_mean_size": 5.9}, "LDA against r²SCAN+rVV10": {"on_each_member's_sign": {"agree": 5, "disagree": 0}, "on_each_pair's_order": {"agree": 9, "disagree": 0, "too_close_to_tell": 1}, "mean_difference": -8.2, "mean_absolute_difference_as_percent_of_the_mean_size": 2.7, "mean_absolute_difference_in_changes_between_members_as_percent_of_their_mean_size": 9.2}, "HSE06 against r²SCAN+rVV10": {"on_each_member's_sign": {"agree": 5, "disagree": 0}, "on_each_pair's_order": {"agree": 10, "disagree": 0}, "mean_difference": -0.6, "mean_absolute_difference_as_percent_of_the_mean_size": 0.6, "mean_absolute_difference_in_changes_between_members_as_percent_of_their_mean_size": 3.3}}}]}